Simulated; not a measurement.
{"formula": "C13H12O2", "space_group": "P-1", "property": "band gap under pressure", "method": {"name": "r²SCAN+rVV10, from cells of slightly less and more volume with the shape and atoms relaxed, at 0 K", "program": "dft", "known_error": "In our tests of r²SCAN on nine mostly stiff crystals without moments, the gap's dE/d ln V was on average 1.0 eV from the measured one and its dE/dP 7 meV per GPa, though a soft crystal's error per GPa can be many times that."}, "notes": ["Its molecules, chains or layers are only weakly bound to one another, so the modulus, and any slope per GPa, is rough."], "caution": "The crystal's structure or ground state is in some doubt; see the notes after the results.", "values": {"gap_slope_with_pressure_meV_per_GPa": -165, "gap_slope_with_log_volume_eV": 2.09, "least_direct_gap_slope_with_log_volume_eV": 2.02, "hydrostatic_bulk_modulus_GPa": 12.6}, "structure": {"cell": {"a": 7.622, "b": 7.935, "c": 8.75, "alpha": 73.18, "beta": 72.38, "gamma": 82.09}, "sites": [["C", "2i", 0.0059, 0.2005, 0.1257], ["C", "2i", 0.0365, 0.3369, 0.8356], ["C", "2i", 0.0487, 0.1573, 0.2766], ["C", "2i", 0.1196, 0.3017, 0.98], ["C", "2i", 0.1328, 0.7711, 0.0876], ["C", "2i", 0.1493, 0.8539, 0.9123], ["C", "2i", 0.212, 0.2136, 0.2793], ["C", "2i", 0.2538, 0.7978, 0.1629], ["C", "2i", 0.2573, 0.719, 0.3305], ["C", "2i", 0.2851, 0.3537, 0.9819], ["C", "2i", 0.3303, 0.3082, 0.1323], ["C", "2i", 0.3859, 0.7622, 0.3883], ["C", "2i", 0.4069, 0.6882, 0.5575], ["H", "2i", 0.0031, 0.5224, 0.2024], ["H", "2i", 0.0438, 0.9195, 0.6121], ["H", "2i", 0.1566, 0.6233, 0.4106], ["H", "2i", 0.1993, 0.1732, 0.7213], ["H", "2i", 0.2493, 0.1833, 0.3949], ["H", "2i", 0.3078, 0.5884, 0.6318], ["H", "2i", 0.3603, 0.8896, 0.0864], ["H", "2i", 0.3789, 0.4257, 0.8687], ["H", "2i", 0.3902, 0.7933, 0.6199], ["H", "2i", 0.4602, 0.3462, 0.1355], ["H", "2i", 0.4823, 0.8598, 0.3035], ["H", "2i", 0.4531, 0.3708, 0.4494], ["O", "2i", 0.1589, 0.2979, 0.6902], ["O", "2i", 0.2693, 0.954, 0.8137]], "relaxed_in": "r²SCAN+rVV10", "starting_structure": "a measured one from the Crystallography Open Database"}, "ground_state": {"method": "r²SCAN+rVV10", "program": "dft", "energy_above_hull_meV_per_atom": 197, "band_gap_eV": 1.97, "magnetic_order": "none"}, "notes_on_the_results": {"notes": ["With 2% less and more volume (steps of 0.02 in ln V), and the shape and atoms relaxed, the pressure changes by +0.28 and −0.23 GPa, which is a bulk modulus of 12.6 GPa. Each 1% of volume changes a by 0.25%, b by 0.42% and c by 0.23%, and the angles too.", "The r²SCAN+rVV10 gap changes by −43 meV when squeezed and by +41 meV when stretched, so dE/d ln V is 2.09 eV and dE/dP is −165.2 meV per GPa.", "The least direct gap changes by −41 meV when squeezed and by +40 meV when stretched, so its dE/d ln V is 2.02 eV and its dE/dP is −159.9 meV per GPa.", "The remaining notes are on the crystal's structure and ground state.", "Its volume ends 9% smaller than in the measured structure from which it began. The calculation leaves out thermal and zero-point expansion.", "In our tests on crystals of molecules, so narrow a gap in r²SCAN+rVV10 was typically 25 to 40% narrower than HSE06's, which may itself be too narrow."]}, "run_times": {"this_property": ["r²SCAN+rVV10 relaxation in a fixed cell, 11 runs (54 atoms, 96 k-points): from 27 s (1 step) to 1.7 min (10 steps) on 16 vCPUs, summing to 13 min.", "r²SCAN+rVV10 single point with band energies, 3 runs (54 atoms, bands at 55 k-points): from 10 s (18 k-points) to 16 s (3×3×3 k-mesh) on 16 vCPUs (Intel Xeon), summing to 41 s.", "Together these used 3.6 vCPU-hours."]}}